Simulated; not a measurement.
{"formula": "Cr3Sn2Se6", "space_group": "C2/m", "property": "plasma frequency and Fermi velocity", "method": {"name": "r²SCAN", "program": "The DFT code and BoltzTraP2 26.3.1", "known_error": "In our tests on 28 metals, its plasma frequencies missed the measured ones by 13% in the median and were mostly too high, most of all in the magnets Fe and FeSn, at 1.7 and 2.6 times the measured."}, "notes": ["BoltzTraP2 interpolated the bands from 1791 irreducible k-points. The sums over the Fermi surface are at 300 K, without spin–orbit coupling. The plasma frequency is Drude's, unscreened. All electrons are taken to have one mean free path λ, which isn't calculated. Correlations that make electrons heavier are left out.", "These are the figures of the magnetic order that is given, and can change much with that order.", "The remaining notes are on the crystal's structure and ground state.", "Without a U, r²SCAN can turn an insulating sulfide or selenide with moments into a metal, as r²SCAN did GaV₄S₈ in our tests, though most such metals had no gap in HSE06 either.", "r²SCAN can give a metal moments that are too large, or that the real one lacks, and can choose the wrong order."], "structure": {"cell": {"a": 6.627, "b": 11.487, "c": 7.085, "beta": 108.57}, "sites": [["Cr", "2a", 0, 0, 0], ["Cr", "4g", 0, 0.3316, 0], ["Sn", "4h", 0, 0.1677, 0.5], ["Se", "4i", 0.2632, 0, 0.8005], ["Se", "8j", 0.2359, 0.1693, 0.2101]], "relaxed_in": "r²SCAN", "starting_structure": "a calculated one from the Alexandria database"}, "values": {"plasma_frequency_eV": 2.19, "rms_fermi_velocity_1e5_m_per_s": 3.53, "resistivity_times_mean_free_path_1e-16_ohm_m2": 40.8, "lowest_plasma_frequency_eV": 1.57, "highest_plasma_frequency_eV": 2.87, "resistivity_times_mean_free_path_along_best_axis_1e-16_ohm_m2": 27.1, "resistivity_times_mean_free_path_along_worst_axis_1e-16_ohm_m2": 65.9, "spin_polarisation_of_current_percent": 89}, "ground_state": {"method": "r²SCAN", "program": "dft", "energy_above_hull_meV_per_atom": 70, "magnetic_order": "ferromagnetic"}, "notes_on_the_results": {"notes": ["The plasma frequency is 2.87 eV at 7° from [10−1], 1.92 at 11° from [101] and 1.57 along b, with a root mean square of 2.19.", "The resistivity times λ is 27.1 × 10⁻¹⁶ Ω m² at 9° from [10−1], 46.6 at 13° from [101] and 65.9 along b, with a harmonic mean of 40.8.", "The mean plasma frequency is 2.13 eV for the majority spin and 0.52 eV for the minority spin, which add in squares. In these sums the two spins have 0.33 and 0.01 states per eV and atom, with root-mean-square velocities of 3.48 and 4.89 × 10⁵ m/s. With one relaxation time, the current's spin polarisation is 89%, in favour of the majority spin."]}, "run_times": {"this_property": ["r²SCAN single point with band energies, 9 runs (11 atoms, 384 k-points, spin-polarised): from 33 s (bands at 88 k-points) to 63 s (bands at 597 k-points) on 16 vCPUs, summing to 8.2 min.", "BoltzTraP2, band interpolation and Boltzmann transport, 4 runs (11 atoms, 7 bands): from 3 s (88 irreducible k-points) to 14 s (1,791 irreducible k-points) on 4 vCPUs (Intel Xeon), summing to 24 s.", "Together these used 2.2 vCPU-hours."]}}